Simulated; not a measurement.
{"formula": "BaY2Se3", "space_group": "P-3m1", "property": "plasma frequency and Fermi velocity", "method": {"name": "r²SCAN+rVV10", "program": "The DFT code and BoltzTraP2 26.3.1", "known_error": "In our tests on 28 metals, its plasma frequencies missed the measured ones by 13% in the median and were mostly too high, most of all in the magnets Fe and FeSn, at 1.7 and 2.6 times the measured."}, "notes": ["BoltzTraP2 interpolated the bands from 2719 irreducible k-points. The sums over the Fermi surface are at 300 K, without spin–orbit coupling. The plasma frequency is Drude's, unscreened. All electrons are taken to have one mean free path λ, which isn't calculated. Correlations that make electrons heavier are left out."], "structure": {"cell": {"a": 4.183, "c": 10.638}, "sites": [["Ba", "1a", 0, 0, 0], ["Y", "2d", "1/3", "2/3", 0.3501], ["Se", "1b", 0, 0, 0.5], ["Se", "2d", "1/3", "2/3", 0.8002]], "relaxed_in": "r²SCAN+rVV10", "starting_structure": "a calculated one from the Open Quantum Materials Database"}, "values": {"plasma_frequency_eV": 4.07, "rms_fermi_velocity_1e5_m_per_s": 6.47, "resistivity_times_mean_free_path_1e-16_ohm_m2": 20.5, "lowest_plasma_frequency_eV": 3.42, "highest_plasma_frequency_eV": 4.36, "resistivity_times_mean_free_path_along_best_axis_1e-16_ohm_m2": 17.9, "resistivity_times_mean_free_path_along_worst_axis_1e-16_ohm_m2": 29.1}, "ground_state": {"method": "r²SCAN+rVV10", "program": "dft", "energy_above_hull_meV_per_atom": 10, "magnetic_order": "none"}, "notes_on_the_results": {"notes": ["The plasma frequency is 4.36 eV in the ab plane and 3.42 along c, with a root mean square of 4.07. On their own k-mesh, these sums have 0.41 states per eV and atom at the Fermi level.", "The resistivity times λ is 17.9 × 10⁻¹⁶ Ω m² in the ab plane and 29.1 along c, with a harmonic mean of 20.5."]}, "run_times": {"this_property": ["r²SCAN+rVV10 single point with band energies (6 atoms, 400 k-points, bands at 68 k-points): 13 s on 4 vCPUs (AMD EPYC).", "r²SCAN+rVV10 single point with band energies, 8 runs (6 atoms, 400 k-points): from 7 s (bands at 168 k-points) to 34 s (bands at 2,719 k-points) on 16 vCPUs (AMD EPYC), summing to 1.8 min.", "BoltzTraP2, band interpolation and Boltzmann transport, 5 runs (6 atoms, 4 bands): from 6 s (362 irreducible k-points) to 44 s (2,719 irreducible k-points) on 4 vCPUs (Intel Xeon), summing to 75 s.", "Together these used 34 vCPU-minutes."]}}